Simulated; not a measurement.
{"formula": "YWN3", "space_group": "Pm", "property": "refractive index and optical absorption", "method": {"name": "r²SCAN by independent particles, moved to HSE06's gap, without excitons, local fields, phonons or spin–orbit coupling", "program": "dft", "known_error": "In our tests on 54 crystals with direct gaps over 1.2 eV, it missed the refractive index measured below the gap by 3% on average, while Abbe numbers were about a quarter too high, and absorption near the edge was often only half the measured."}, "notes": ["If p, d or f levels of W form a band edge, spin–orbit coupling mixes them, which can shrink the spread between polarisations.", "The onsets share the error of HSE06's gap. In our tests on 150 semiconductors to which it gave 1 to 4 eV, HSE06 missed the measured gap by 0.3 eV on average, and was up to about 1 eV too narrow in ionic ones.", "The remaining notes are on the crystal's structure and ground state.", "The gap in r²SCAN is typically 20 to 30% too narrow, by our tests."], "caution": "Some of these results are doubtful; see the notes after them.", "values": {"refractive_index_at_long_wavelengths": 2.67, "electronic_permittivity": 7.16, "refractive_index_at_589_nm": 2.98, "refractive_index_at_589_nm_by_polarisation": {"at 43° from c": 2.72, "along b": 3.05, "at 21° from a": 3.17}, "birefringence_at_long_wavelengths": 0.307, "birefringence_at_589_nm": 0.448, "abbe_number": null, "onset_of_direct_absorption_at_1_per_μm_eV": 1.96, "onset_above_band_gap_eV": 0.04, "onset_of_direct_absorption_at_10_per_μm_eV": 3.05, "direct_absorption_at_589_nm_per_μm": 2.2, "efficiency_of_an_ideal_solar_cell_0.5_μm_thick_by_direct_absorption_percent": 22.5}, "structure": {"cell": {"a": 4.05, "b": 3.618, "c": 5.605, "beta": 111.84}, "sites": [["Y", "1a", 0, 0, 0], ["W", "1b", 0.272, 0.5, 0.6306], ["N", "1a", 0.3996, 0, 0.7932], ["N", "1b", 0.1128, 0.5, 0.2879], ["N", "1b", 0.8561, 0.5, 0.7048]], "relaxed_in": "r²SCAN", "starting_structure": "a calculated one from the Alexandria database"}, "ground_state": {"method": "r²SCAN", "program": "dft", "energy_above_hull_meV_per_atom": 81, "magnetic_order": "none"}, "notes_on_the_results": {"notes": ["Every transition is moved up by 0.65 eV, which makes the least direct gap 1.92 eV, as in HSE06. That is also its band gap.", "The transition across r²SCAN's least direct gap, at Γ, is allowed: its Kane energy 2|p|²/m is 1.16 eV, as a mean over polarisations.", "Some polarisation reaches 1 per μm at 1.92 eV, and at 3.05 eV all of them do, a spread of 1.13 eV. The first polarisation lies along b and the last perpendicular to the ab plane, 90° apart.", "Up to 9 eV, the mean ε₂, smoothed by 0.1 eV, has peaks of 7.7 at 4.8 eV and 8.0 at 7.2 eV.", "Light of 589 nm lies above the direct gap, so the index there is the real part of a complex one, which we haven't tested and which can change fast with the wavelength. The mean index rises by 0.1792 from 656 to 486 nm, for an Abbe number of 11.1, which doesn't count, since the crystal absorbs at or near those wavelengths.", "Sunlight (AM1.5G) offers 16.5 mA/cm² above the band gap of 1.92 eV, of which a film 500 nm thick on a mirror, with no reflection at its front, absorbs 15.1. With only the radiative loss of a perfect absorber with that gap, a film's efficiency would be 22.5%.", "The remaining notes are on the crystal's structure and ground state.", "The crystal lies 81 meV per atom above another structure of this formula, one from our own calculations in space group Pnma."]}, "run_times": {"this_property": ["HSE06 single point with band energies (5 atoms, 200 k-points, bands at 1 k-point): 11 s on 16 vCPUs (AMD EPYC).", "r²SCAN single point with independent-particle optics (5 atoms, 216 k-points, 108-point k-mesh for the optics, 47 bands, k·p interpolation between the k-points): 28 s on 4 vCPUs (AMD EPYC).", "r²SCAN single point with independent-particle optics (5 atoms, 216 k-points, 1 k-point for the optics, 18 empty bands): 11 s on 4 vCPUs (AMD EPYC).", "Together these used 5.5 vCPU-minutes."]}}